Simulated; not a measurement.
{"formula": "Cs4Y3PaS8", "space_group": "R-3m", "property": "Bader charges", "method": {"name": "r²SCAN+rVV10, with Bader's analysis of the density", "program": "our DFT code", "known_error": "In our tests on over 100 crystals, our DFT code's and VASP's mean charges of an element differed by 0.01 e in the median, and by about 0.3 e at most, in perchlorates, where our DFT code's match a calculation with all the electrons."}, "notes": ["Sites are numbered by element in the order of the structure's list, and are given only where an element's atoms differ by 0.05 e or more.", "A Bader charge is not an oxidation state: in a salt it's usually smaller, and in an alloy it also counts how the atoms share the space.", "Our own script averages the atoms' charges, and gives any maximum of the density on a bond between two like atoms of a non-metal or metalloid to those atoms.", "Electrons between the atoms, as in an electride, count as an atom's unless the density has a maximum there.", "The values leave out spin–orbit coupling.", "The remaining notes are on the crystal's structure and ground state.", "Few compounds of Pa have been made, so a missing competing phase is likelier than usual.", "A partly filled 5f shell has several states in r²SCAN, and a calculation can end in one that is up to 0.1 eV per atom above the lowest, with another gap and another ranking of the magnetic orders.", "r²SCAN+rVV10 can give a metal moments that are too large, or that the real one lacks, and can choose the wrong order."], "caution": "The crystal's structure or ground state is in some doubt; see the notes after the results.", "values": {"mean_charges_e": {"Cs": 0.75, "Y": 2.0, "Pa": 2.16, "S": -1.39}, "charges_of_unlike_sites_e": {"S1": -1.44, "S2": -1.38}, "mean_basin_volumes_Å3": {"Cs": 35.0, "Y": 14.9, "Pa": 21.0, "S": 31.7}}, "structure": {"cell": {"a": 8.129, "c": 24.11}, "sites": [["Cs", "3a", 0, 0, 0], ["Cs", "9e", 0.5, 0, 0], ["Y", "9d", 0.5, 0, 0.5], ["Pa", "3b", 0, 0, 0.5], ["S", "6c", 0, 0, 0.2276], ["S", "18h", 0.1664, 0.8336, 0.5615]], "relaxed_in": "r²SCAN+rVV10", "starting_structure": "a calculated one from the Alexandria database"}, "ground_state": {"method": "r²SCAN+rVV10", "program": "our DFT code", "energy_above_hull_meV_per_atom": 19, "magnetic_order": "antiferromagnetic", "kind_of_order_is_decided_in_this_method": false}, "notes_on_the_results": {"notes": ["The remaining notes are on the crystal's structure and ground state.", "The ground state's moments on protactinium are the spins alone, without the orbital moments that spin–orbit coupling brings. The real moments on protactinium, and their order, may be quite different, or they may vanish.", "The magnetic order is undecided, since the lowest states are too close to rank with confidence.", "The ground state's Fermi level lies about 0.4 eV above a gap of about 0.3 eV, with 2 electrons between them for every 32 atoms. r²SCAN puts the filled 5f levels of protactinium too high and the empty ones too low, which can close a gap."]}, "run_times": {"this_property": ["Our DFT code, r²SCAN+rVV10 single point with Bader charges (32 atoms, 256 k-points, spin-polarised): 4.8 min on 16 vCPUs (Intel Xeon)."]}}